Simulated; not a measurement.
{"material": "amorphous Si₀.₆Al₀.₄O₀.₄N₀.₉₃ on 4H-SiC", "family": "amorphous insulators on GaN and silicon carbide", "design": {"channel": "4H-SiC", "host": "Si", "guest": "Al", "share": 0.4, "nitrogen": 0.7}, "what": "one cell of amorphous Si₀.₆Al₀.₄O₀.₄N₀.₉₃", "formula": "Al23N53O23Si34", "method": "Quenched from the melt with the learned potential PET-MAD, which also gave the vibrations, and relaxed with its cell in r²SCAN (our DFT code). The gap with vibrations is from one snapshot, so its difference from the gap at rest is noisy. A gap is at Γ. It passes over one filled level for every 20 anions, and up to as many empty ones that are spread over fewer than ten atoms. The optical permittivity is from r²SCAN in VASP.", "check_against_measurements": {"summary": "Barriers for holes were compared with 18 photoemission values from three groups, mostly of simple oxides on GaN. A change of insulator within one group's values was 0.63 eV off, against 1.03 eV for predicting no change, but among the metal oxides alone it was hardly better than predicting no change. Barriers for electrons failed the same check (1.6 eV off, no better than no change), and oxynitrides, the interface's own dipole and the other properties are unchecked.", "properties": {"barrier for holes": {"bar": "missed, with an error in a change of 0.63 eV, where 0.5 was allowed and predicting no change gives 1.03", "least_change_taken_as_resolved": "0.65 eV"}}, "failed": {"barrier for electrons": "an error in a change of 1.63 eV, against a bar of 0.50 and 1.60 for predicting no change"}}, "known_limit": "Against 12 measured cases on GaN and SiC, ten of this method's conduction edges were within about 0.8 eV, as often high as low. MgO's was about 3 eV too low, and that of an oxide of Al and Ti 1.5 eV too high. So a change in the barrier for electrons between insulators was no better than predicting none.", "caveats": ["By our own rule, a cell is partly crystallised if its cations' strongest Bragg peak is over half a perfect crystal's. Glassy ones have 0.15 to 0.4 of it, and some lie between.", "The hybrid's gaps of these glasses can miss those of real films by about 2 eV either way. Silica's is 9.9 eV against a measured 8.9 (Afanas'ev and Stesmans, 2000), and MgO's barriers on GaN are 2.3 eV for holes and 0.1 for electrons, against a measured 1.2 and 2.8 (Supardan and colleagues, 2019)."], "quench_ps": 13.8, "partly_crystallised": false, "density_g_cm3": 2.722, "optical_permittivity_zz": 3.413, "gap_ev": {"r2scan": 3.233, "hse06": 4.123, "dielectric_dependent_pbe0": 5.248, "dielectric_dependent_pbe0_with_vibrations": 5.066}, "cations": {"Al": {"anions_around": 4.261, "median_bond_angstrom": 1.879}, "Si": {"anions_around": 3.971, "median_bond_angstrom": 1.723}}, "largest_force_left_ev_angstrom": 0.049, "structure_from_learned_potential": {"lattice_angstrom": [[11.813, 0.0, 0.0], [0.0, 11.813, 0.0], [0.0, 0.0, 11.813]], "sites_fractional": [["Si", 0.8862, 0.6873, 0.18], ["N", 0.5914, 0.4684, 0.9946], ["Al", 0.433, 0.8568, 0.6603], ["N", 0.8997, 0.1123, 0.6503], ["N", 0.635, 0.4017, 0.6683], ["N", 0.3877, 0.9921, 0.3222], ["Si", 0.2575, 0.0263, 0.582], ["N", 0.0889, 0.4522, 0.587], ["N", 0.7198, 0.2357, 0.4951], ["Al", 0.8556, 0.2795, 0.0378], ["Si", 0.4571, 0.5228, 0.2741], ["N", 0.6826, 0.0319, 0.0819], ["Al", 0.7708, 0.9078, 0.1347], ["Si", 0.7355, 0.7706, 0.3516], ["Si", 0.0371, 0.1788, 0.6312], ["Al", 0.7925, 0.7726, 0.9282], ["Al", 0.0829, 0.5284, 0.2566], ["O", 0.2132, 0.9309, 0.4769], ["O", 0.9022, 0.987, 0.1596], ["Si", 0.6438, 0.3305, 0.957], ["N", 0.7597, 0.331, 0.8696], ["Al", 0.2692, 0.5835, 0.0783], ["Al", 0.3011, 0.1248, 0.3379], ["Al", 0.0843, 0.3486, 0.4648], ["Al", 0.4215, 0.972, 0.1738], ["N", 0.7377, 0.9111, 0.8816], ["N", 0.3298, 0.5028, 0.3369], ["Si", 0.683, 0.1568, 0.1724], ["Si", 0.177, 0.0132, 0.1753], ["N", 0.303, 0.6398, 0.9364], ["N", 0.8471, 0.3092, 0.6754], ["Al", 0.4577, 0.7228, 0.2124], ["O", 0.5417, 0.6266, 0.3194], ["N", 0.651, 0.7749, 0.4584], ["N", 0.3274, 0.9641, 0.6874], ["N", 0.1324, 0.6041, 0.4058], ["N", 0.5336, 0.2785, 0.8756], ["Si", 0.4759, 0.4602, 0.0815], ["N", 0.0058, 0.587, 0.9305], ["Si", 0.3234, 0.5102, 0.8759], ["Al", 0.8294, 0.1967, 0.7973], ["Si", 0.9592, 0.0899, 0.0746], ["O", 0.2451, 0.0663, 0.8693], ["O", 0.1348, 0.772, 0.8208], ["N", 0.1451, 0.0977, 0.3008], ["O", 0.2015, 0.2539, 0.1288], ["Si", 0.1088, 0.7697, 0.1754], ["Si", 0.0517, 0.7243, 0.9166], ["Si", 0.4013, 0.7367, 0.8812], ["N", 0.5317, 0.7062, 0.9343], ["N", 0.9569, 0.5619, 0.1649], ["O", 0.4857, 0.6192, 0.5609], ["N", 0.6856, 0.0998, 0.8026], ["N", 0.9538, 0.2145, 0.1438], ["N", 0.9218, 0.7475, 0.8346], ["N", 0.0681, 0.2697, 0.7357], ["Al", 0.0879, 0.0296, 0.4378], ["Si", 0.5451, 0.1619, 0.7929], ["O", 0.7971, 0.6685, 0.2928], ["N", 0.2714, 0.5611, 0.6034], ["O", 0.468, 0.0569, 0.8358], ["O", 0.0877, 0.7753, 0.0403], ["Si", 0.266, 0.371, 0.3489], ["N", 0.3524, 0.1136, 0.5043], ["Si", 0.7381, 0.0446, 0.9457], ["N", 0.4288, 0.5095, 0.7756], ["Si", 0.7627, 0.406, 0.7403], ["Si", 0.6934, 0.9564, 0.7546], ["Si", 0.6066, 0.2978, 0.5691], ["O", 0.4442, 0.8676, 0.5068], ["Si", 0.2416, 0.4193, 0.6047], ["Si", 0.8844, 0.5999, 0.8465], ["N", 0.1937, 0.6538, 0.2034], ["O", 0.7641, 0.888, 0.2889], ["Al", 0.504, 0.7073, 0.4488], ["N", 0.1174, 0.3754, 0.3111], ["N", 0.8678, 0.1195, 0.951], ["N", 0.5152, 0.2136, 0.6557], ["N", 0.5123, 0.4043, 0.219], ["O", 0.7739, 0.9331, 0.6317], ["N", 0.4973, 0.3097, 0.4664], ["N", 0.3608, 0.7318, 0.3494], ["N", 0.7504, 0.6227, 0.8989], ["Si", 0.9068, 0.9796, 0.5894], ["N", 0.3986, 0.7312, 0.7338], ["Al", 0.0295, 0.7807, 0.7165], ["Al", 0.6523, 0.9065, 0.5392], ["Al", 0.4711, 0.0194, 0.4492], ["Si", 0.4883, 0.2907, 0.313], ["N", 0.874, 0.505, 0.7423], ["N", 0.1483, 0.4704, 0.0788], ["N", 0.9362, 0.9847, 0.4457], ["O", 0.9383, 0.3925, 1.0], ["N", 0.3237, 0.3181, 0.6808], ["Al", 0.207, 0.3004, 0.7928], ["Si", 0.3885, 0.2472, 0.5613], ["N", 0.8137, 0.7691, 0.0837], ["Al", 0.0841, 0.2406, 0.222], ["N", 0.773, 0.125, 0.2868], ["N", 0.2492, 0.3315, 0.4871], ["Al", 0.2183, 0.1216, 0.0026], ["O", 0.5833, 0.905, 0.6804], ["N", 0.5763, 0.1822, 0.2794], ["O", 0.1758, 0.881, 0.2268], ["Al", 0.4942, 0.3717, 0.7507], ["Si", 0.2259, 0.3552, 0.0397], ["O", 0.9863, 0.7691, 0.2382], ["N", 0.9819, 0.2426, 0.5012], ["Al", 0.983, 0.3999, 0.6964], ["N", 0.3055, 0.0459, 0.1137], ["O", 0.9949, 0.9044, 0.6537], ["Si", 0.673, 0.1421, 0.388], ["N", 0.6999, 0.2646, 0.0763], ["O", 0.0576, 0.6844, 0.6115], ["O", 0.2129, 0.2614, 0.9353], ["Si", 0.255, 0.6308, 0.3377], ["O", 0.5008, 0.8503, 0.1663], ["Si", 0.0085, 0.4987, 0.0423], ["Si", 0.6164, 0.5994, 0.9331], ["N", 0.3478, 0.2652, 0.2963], ["Si", 0.3989, 0.6056, 0.6669], ["O", 0.37, 0.8729, 0.9013], ["Al", 0.8673, 0.0096, 0.31], ["N", 0.1325, 0.0908, 0.5782], ["N", 0.0936, 0.0448, 0.0629], ["Si", 0.1325, 0.5917, 0.5512], ["Al", 0.3188, 0.872, 0.3901], ["N", 0.62, 0.0299, 0.4598], ["N", 0.3531, 0.4249, 0.0088], ["O", 0.2105, 0.4475, 0.8274], ["Si", 0.3453, 0.9883, 0.8288], ["N", 0.424, 0.588, 0.1439], ["Si", 0.85, 0.229, 0.5584]]}, "structure_after_r2scan": {"lattice_angstrom": [[11.659, 0.031, -0.187], [0.031, 12.081, 0.162], [-0.187, 0.162, 11.638]], "sites_fractional": [["Si", 0.8866, 0.6881, 0.181], ["N", 0.5922, 0.4675, 0.9946], ["Al", 0.4349, 0.8571, 0.664], ["N", 0.9036, 0.1127, 0.6523], ["N", 0.6319, 0.3962, 0.6673], ["N", 0.3884, 0.9927, 0.3227], ["Si", 0.261, 0.0284, 0.5798], ["N", 0.0893, 0.4533, 0.5845], ["N", 0.7174, 0.234, 0.4957], ["Al", 0.8506, 0.2824, 0.0352], ["Si", 0.4606, 0.5216, 0.2794], ["N", 0.6782, 0.0324, 0.0813], ["Al", 0.7695, 0.9049, 0.1304], ["Si", 0.7398, 0.7704, 0.3547], ["Si", 0.0422, 0.1786, 0.6308], ["Al", 0.788, 0.7693, 0.9238], ["Al", 0.0832, 0.5303, 0.2586], ["O", 0.2168, 0.9334, 0.4763], ["O", 0.9007, 0.9863, 0.1582], ["Si", 0.639, 0.3297, 0.9577], ["N", 0.7588, 0.3283, 0.8744], ["Al", 0.2698, 0.5836, 0.0788], ["Al", 0.3022, 0.1257, 0.3265], ["Al", 0.0828, 0.3502, 0.4648], ["Al", 0.4222, 0.9717, 0.1742], ["N", 0.7408, 0.913, 0.8847], ["N", 0.3302, 0.5029, 0.3381], ["Si", 0.679, 0.1543, 0.1724], ["Si", 0.1743, 0.0146, 0.1726], ["N", 0.3027, 0.6373, 0.9343], ["N", 0.8478, 0.3054, 0.6802], ["Al", 0.4593, 0.7201, 0.2134], ["O", 0.5446, 0.6236, 0.3259], ["N", 0.6554, 0.7741, 0.4621], ["N", 0.332, 0.9651, 0.6884], ["N", 0.1324, 0.6036, 0.4018], ["N", 0.5295, 0.2767, 0.874], ["Si", 0.4794, 0.4627, 0.0853], ["N", 0.0034, 0.5873, 0.9293], ["Si", 0.3258, 0.5106, 0.878], ["Al", 0.8266, 0.1944, 0.8009], ["Si", 0.9551, 0.0916, 0.0736], ["O", 0.2436, 0.0649, 0.8663], ["O", 0.1339, 0.7653, 0.8166], ["N", 0.1425, 0.0964, 0.2975], ["O", 0.1907, 0.2566, 0.1274], ["Si", 0.11, 0.7714, 0.171], ["Si", 0.0483, 0.7212, 0.9116], ["Si", 0.4003, 0.7357, 0.883], ["N", 0.5328, 0.7053, 0.9406], ["N", 0.9564, 0.5651, 0.1647], ["O", 0.4907, 0.6175, 0.5673], ["N", 0.6833, 0.0997, 0.8012], ["N", 0.9463, 0.21, 0.1447], ["N", 0.9161, 0.7437, 0.8244], ["N", 0.078, 0.2697, 0.7321], ["Al", 0.0892, 0.0278, 0.4363], ["Si", 0.5413, 0.1616, 0.7937], ["O", 0.8017, 0.6708, 0.2977], ["N", 0.2719, 0.5624, 0.603], ["O", 0.4677, 0.0583, 0.8441], ["O", 0.0814, 0.7782, 0.034], ["Si", 0.2648, 0.3728, 0.3473], ["N", 0.3512, 0.1174, 0.4999], ["Si", 0.735, 0.0442, 0.9459], ["N", 0.434, 0.5119, 0.7806], ["Si", 0.7628, 0.4018, 0.7416], ["Si", 0.6961, 0.9601, 0.7544], ["Si", 0.6049, 0.2937, 0.57], ["O", 0.4477, 0.87, 0.5097], ["Si", 0.2445, 0.4233, 0.6045], ["Si", 0.8805, 0.599, 0.8395], ["N", 0.1965, 0.6569, 0.1997], ["O", 0.7648, 0.8858, 0.2879], ["Al", 0.5101, 0.7036, 0.4526], ["N", 0.1136, 0.3771, 0.31], ["N", 0.8634, 0.1196, 0.9493], ["N", 0.5137, 0.2081, 0.6529], ["N", 0.5159, 0.4065, 0.2248], ["O", 0.777, 0.9372, 0.6344], ["N", 0.4949, 0.3103, 0.4647], ["N", 0.3633, 0.7315, 0.3543], ["N", 0.7463, 0.6221, 0.8901], ["Si", 0.9104, 0.9837, 0.5913], ["N", 0.397, 0.7312, 0.7337], ["Al", 0.0271, 0.7771, 0.7087], ["Al", 0.6519, 0.9032, 0.54], ["Al", 0.4708, 0.0231, 0.4526], ["Si", 0.4868, 0.2912, 0.3129], ["N", 0.8741, 0.4992, 0.7414], ["N", 0.1515, 0.4721, 0.0805], ["N", 0.937, 0.9861, 0.4467], ["O", 0.9373, 0.3947, 0.0091], ["N", 0.3334, 0.324, 0.6822], ["Al", 0.2166, 0.303, 0.793], ["Si", 0.3859, 0.2493, 0.5574], ["N", 0.8091, 0.7678, 0.0822], ["Al", 0.0778, 0.2417, 0.2224], ["N", 0.7704, 0.1218, 0.2892], ["N", 0.2517, 0.3335, 0.4895], ["Al", 0.2166, 0.1227, 0.9975], ["O", 0.5859, 0.9031, 0.6839], ["N", 0.5708, 0.1819, 0.2792], ["O", 0.1767, 0.8821, 0.2203], ["Al", 0.4897, 0.3733, 0.7487], ["Si", 0.227, 0.3565, 0.0419], ["O", 0.9895, 0.7679, 0.2371], ["N", 0.9802, 0.2475, 0.5022], ["Al", 0.9855, 0.3969, 0.6966], ["N", 0.3045, 0.0522, 0.116], ["O", 0.0008, 0.9064, 0.6562], ["Si", 0.6718, 0.1401, 0.3898], ["N", 0.6958, 0.2629, 0.0787], ["O", 0.0526, 0.6824, 0.6042], ["O", 0.2274, 0.2623, 0.9368], ["Si", 0.2579, 0.6315, 0.3382], ["O", 0.4948, 0.8482, 0.1671], ["Si", 0.0075, 0.5006, 0.0444], ["Si", 0.6139, 0.5972, 0.9311], ["N", 0.3435, 0.2694, 0.2928], ["Si", 0.4007, 0.6079, 0.6701], ["O", 0.3703, 0.8703, 0.9027], ["Al", 0.8651, 0.0077, 0.3083], ["N", 0.1339, 0.0907, 0.577], ["N", 0.0899, 0.0486, 0.0563], ["Si", 0.1298, 0.5913, 0.5487], ["Al", 0.3242, 0.8717, 0.3932], ["N", 0.6216, 0.0293, 0.4635], ["N", 0.3555, 0.4253, 0.012], ["O", 0.2136, 0.4467, 0.825], ["Si", 0.3461, 0.9878, 0.8315], ["N", 0.4271, 0.5875, 0.1457], ["Si", 0.85, 0.2287, 0.5609]]}, "run_times": ["r²SCAN and HSE06 on the channel's crystal in our DFT code (8 atoms): 8 s on 16 vCPUs (Intel Xeon).", "melt, quench and vibrations of the glass with PET-MAD, 6 runs (133 atoms): 3,503 to 4,142 s each on 4 vCPUs (AMD EPYC).", "r²SCAN relaxation of the glass in our DFT code, 5 runs (133 atoms): 135 to 203 s each on 16 vCPUs (Intel Xeon).", "levels of the glass in our DFT code, once with HSE06 and twice with dielectric-dependent PBE0, 5 runs (133 atoms): 244 to 558 s each on 16 vCPUs (Intel Xeon).", "r²SCAN relaxation of the glass in our DFT code, with no result: 449 s on 16 vCPUs (Intel Xeon).", "melt and quench of the insulator on the channel with PET-MAD, 10 runs (305 atoms): 1,590 to 4,075 s each on 16 vCPUs (AMD EPYC).", "r²SCAN relaxation of the stack in our DFT code, 10 runs (401 atoms): 188 to 336 s each on 16 vCPUs (Intel Xeon)."]}